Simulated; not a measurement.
{"formula": "MgSiO3", "space_group": "Pbca", "property": "point defect", "of": {"defect": "P on Si's site", "site": ["Si", "8c", 0.0497, 0.7284, 0.6582]}, "method": {"name": "HSE06 supercell at one k-point, with the atoms held where r²SCAN left them after a search in PBEsol, and corrected for its size", "program": "VASP 6.6.1, with our DFT code for the band gap and the permittivities, and pydefect 0.10.1 for the correction", "known_error": "Twenty donors' levels were 0.13 eV from measured ones on average, but the eight deeper than 0.1 eV were 0.3 off and the worst 1.2."}, "notes": ["Charges from +1 to −1 were calculated, in a supercell of 160 atoms whose images lie 10.2 Å apart. There, at one mean-value k-point, away from Γ, VASP relaxed eleven defect structures with PBEsol, and then, with r²SCAN, the best at each charge that the defect held. A relaxation stops, often at its first step in the second functional, once it is predicted to gain under 4 meV more in the first or 8 meV in the second, and that gain is counted. One that runs out of steps may have up to 50 meV left. The size correction (after Kumagai and Oba) uses a static permittivity of 6.5 to 7.3 by axis. Of two sites it is on the one that is lowest at a charge of +1, by 0.30 eV in PBEsol. Its other charges were started only there, and on another site its levels may differ.", "Only the nearest neighbours are listed, so longer bonds may be left out.", "The remaining notes are on the crystal's structure and ground state.", "The gap in r²SCAN is typically 20 to 30% too narrow, by our tests."], "caution": "Some of these results are doubtful; see the notes after them.", "structure": {"cell": {"a": 5.174, "b": 18.238, "c": 8.811}, "sites": [["Mg", "8c", 0.1359, 0.1241, 0.1543], ["Mg", "8c", 0.143, 0.1232, 0.5128], ["Si", "8c", 0.0497, 0.7284, 0.6582], ["Si", "8c", 0.2004, 0.0265, 0.8373], ["O", "8c", 0.0327, 0.6833, 0.1596], ["O", "8c", 0.0412, 0.6889, 0.4973], ["O", "8c", 0.1062, 0.5525, 0.6939], ["O", "8c", 0.1674, 0.1969, 0.7213], ["O", "8c", 0.1882, 0.5674, 0.9827], ["O", "8c", 0.1987, 0.5623, 0.3402]], "relaxed_in": "r²SCAN", "starting_structure": "a measured one from the Crystallography Open Database"}, "values": {"host_band_gap_eV": 6.76, "stable_charges": null, "transition_levels": [{"charges": "+1/-1", "above_valence_band_eV": null, "below_conduction_band_eV": null}]}, "ground_state": {"method": "r²SCAN", "program": "our DFT code", "energy_above_hull_meV_per_atom": 0, "magnetic_order": "none"}, "notes_on_the_results": {"notes": ["VASP then ran HSE06 on three of the defect's structures and on the perfect cell, with the atoms held. Those are the states that were stable in r²SCAN or might become so, and the hybrid hasn't tested any other charge. The valence-band top is the perfect cell's highest level, moved by r²SCAN's step from its k-point to the true top, and the gap of 6.8 eV is HSE06's by our DFT code.", "As the Fermi level rises through the gap, the defect's charge seems to go from +1 to −1. (+1/−1) isn't settled: at a charge of 0, the study in r²SCAN, with self-interaction taken out, traps its electron, and the hybrid binds it less than that study does, and by under 0.6 eV if at all, on a structure from that study. Whatever that state's energy, the charges +1 and −1 cross 5.48 eV above the valence-band top and 1.28 eV below the conduction-band bottom, so the donor level is at least that deep. The charge of −1 may not be stable at all, since the state at a charge of 0 may lie lower.", "Counting from the valence-band top, the study from r²SCAN's energies, in the same gap, has (+1/0) at 5.15 eV; (0/−1) unsettled at 5.79 eV. That study's energy at a charge of 0 isn't plain r²SCAN's, whose self-interaction tends to spread a carrier. The trapped electron's energy is taken from its orbital, as calculated in the same structure without that carrier.", "At a charge of +1, it has 4 O at 1.51 to 1.58 Å, where Si had 4 O at 1.59 to 1.67 Å. At a charge of −1, it has 3 O at 1.55 to 1.71 Å, where Si had 4 O at 1.59 to 1.67 Å (of which 1 O is now 2.94 Å away), and lies 1.0 Å off the site.", "With self-interaction taken out, the study in r²SCAN traps an electron 1.62 eV from the conduction-band bottom, at a charge of 0. Methods can differ by half an eV or more on such a carrier, even on one structure.", "These further numbers aren't settled. A state at a charge of 0 isn't counted, since a carrier is bound less than in r²SCAN with its self-interaction taken out. If it is counted, then by HSE06's own states, at +1, 0 and −1, the metastable (+1/0) lies 0.39 eV below the conduction-band bottom.", "HSE06 often makes so wide a gap too narrow, by a few tenths of an eV or, in the widest, by over 2 eV, so levels may lie further from one edge or both than is given, and one just inside the true gap may be missed.", "Another form of this crystal is 1 meV per atom lower, so this one may be unstable to a distortion that this supercell can't hold."]}, "run_times": {"this_property": ["Our DFT code, r²SCAN single point (80 atoms, 12 k-points): 13 s on 16 vCPUs (AMD EPYC).", "Our DFT code, HSE06 single point (80 atoms, 8 k-points): 2.8 min on 32 vCPUs (AMD EPYC).", "Our DFT code, r²SCAN single point with band energies (80 atoms, 24 k-points, bands at 4 k-points): 19 s on 16 vCPUs (AMD EPYC).", "Our DFT code, r²SCAN DFPT Γ-point phonons, permittivity and Born charges with their ground state (80 atoms, 12 k-points, further k-points of its own for the field's response): 6.1 min on 16 vCPUs (AMD EPYC).", "pydefect, finite-size charge corrections, 16 runs: 2 to 5 s each on 4 vCPUs, summing to 44 s.", "Its runs, timed or not, include those on the perfect crystal, and the semilocal search for the defect's structures."]}}